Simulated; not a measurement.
{"title": "CH₃* → CH₃(g), at a surface C atom on otherwise H-covered diamond(001)-2×1", "sort": "desorption of a radical", "process": "epitaxy on diamond from the vapour, or its doping, pretreatment or contamination", "equation": "CH₃* → CH₃(g)", "surface": "H-covered diamond(001)-2×1: rows of dimers, eight to a cell. Each dangling bond bears H, except at the reacting site. The site is the two atoms of one dimer (C and C), of which the first bears CH₃ and the second H. The step takes place at the first of those two atoms. In the equation, * marks a group on the surface.", "series": [{"series": "desorption of a radical, as the reaction changes (crystal: diamond; face: (001)-2×1; cover of the other sites: H; other atom's group: H; at a surface C atom)", "what_changes": "the reaction", "here": "CH₃* → CH₃(g)"}, {"series": "desorption of a radical, as the crystal changes (reaction: CH₃* → CH₃(g); face: (001)-2×1; cover of the other sites: H; other atom's group: H)", "what_changes": "the crystal", "here": "diamond, at a surface C atom"}, {"series": "desorption of a radical, as the face changes (reaction: CH₃* → CH₃(g); crystal: diamond; cover of the other sites: H; other atom's group: H; at a surface C atom)", "what_changes": "the face", "here": "(001)-2×1"}], "method": {"slab": "The slab has 7 atomic layers, and was built at the bulk's r²SCAN+rVV10 lattice constants. Its lowest two layers are held, as is the underside's ending of H on dimers. The top's reconstruction and cover were chosen, and weren't tested against others. For this record DFT relaxed all but the 48 held atoms of the slab's 147 (C₁₁₃H₃₄), in a periodic cell of 10.06 by 10.06 Å at 90° (1.01 nm²) that is 20 Å high.", "dft": "Plane-wave PAW DFT in our DFT code, with a cutoff of 510 eV (around which the plane waves fade out), a 2×2 mesh of k-points shifted from Γ by 0.5 and 0.5 of a step, Gaussian smearing of 0.02 eV and a dipole correction. Each gas is one molecule in a box, at the same cutoff. Structures were converged on r²SCAN+rVV10's own forces, to 0.03 eV/Å unless a doubt says otherwise, by our optimiser, in which a learned potential only chooses the next point. Each energy is then a single point with a search for lower electronic states, magnetic ones included. The values in HSE06-D3(BJ), rev-vdW-DF2, RPBE and ωB97M-V are such single points on r²SCAN+rVV10's structures, and not those methods' own minima or saddles. RPBE has no dispersion term, so can put a state that dispersion binds, as it does a large adsorbed molecule, far too high.", "search": "Where a state's sites or forms were searched, that was done with the potential PET-MAD (PET-MAD-S 1.6, learned from r²SCAN without spin), with D3(BJ) added. DFT relaxed the lowest few, and its lowest is given, passing over any that were seen to have split or swapped atoms. A lower form may exist."}, "known_errors": ["Too few measurements were found to check this sort of step. Against the measured barrier to methyl's desorption from GaAs(001), whose face and coverage needn't be ours, r²SCAN+rVV10 was 0.37 eV too low (19% of its size). On the same structures the error was 0.26 eV (13%) in HSE06-D3(BJ), 0.36 eV (18%) in rev-vdW-DF2, 0.74 eV (38%) in RPBE.", "On our structures, mostly of non-metals, VASP's single points repeated 133 of r²SCAN+rVV10's barriers to 0.008 eV on average (1% of their mean size), and 159 reaction energies to 0.012 eV (1%). A finer k-mesh moved such values by under 0.01 eV on average (under 1%), and by 0.17 eV at most.", "Energies are electronic ones, extrapolated to no smearing, with no zero-point, thermal or entropy terms and no spin–orbit coupling. They hold for this slab and coverage, and the slab's size wasn't varied for this case."], "values": [{"quantity": "desorption energy", "definition": "The energy that it takes to break the C–C bond and carry the radical to the gas, with the surface relaxed before and after. No path between the two was calculated.", "eV": {"r²SCAN+rVV10": 3.77, "HSE06-D3(BJ)": 4.02, "rev-vdW-DF2": 4.03, "RPBE": 3.31, "ωB97M-V": 4.24}, "agreement": "The slab's 4 methods with dispersion agree on the sign, and span 0.47 eV, or 12% of r²SCAN+rVV10's value. RPBE, without dispersion, has the same sign as r²SCAN+rVV10."}], "states": {"about": "All of these are r²SCAN+rVV10's, unless a key names another method. An atom's number is its place in the cell, and a bonded neighbour is any atom within about 1.3 times the sum of the covalent radii, which at a saddle can be a mere contact. Atoms' moments are Hirshfeld's. A slab's gap and edges are those of the whole thin slab at its k-points, surface states and underside included, so they aren't the material's own. Those points omit Γ, so they can overstate even the slab's gap, and serve only to compare states. Where a molecule has no bound empty level, its LUMO is a state of its box. The dipole is the whole cell's, and is positive where its positive end is on top.", "each": [{"state": "the surface before", "formula": "C₁₁₃H₃₄", "forms_relaxed_by_dft": 2, "bonded_neighbours_Å": {"C6": "C144 1.52, C26 1.57, C22 1.57, C7 1.63", "C144": "H145 1.09, H147 1.09, H146 1.09, C6 1.52"}, "bader_charges_e": {"C6": 0.02, "C144": 0.04}, "gap_eV": {"r²SCAN+rVV10": 4.4, "HSE06-D3(BJ)": 4.75}, "band_edges_from_the_vacuum_eV": {"r²SCAN+rVV10": {"highest_filled": -4.69, "lowest_empty": -0.29}, "HSE06-D3(BJ)": {"highest_filled": -5.15, "lowest_empty": -0.4}}, "dipole_e_Å": 0.1, "positions_Å": "C6 4.25 3.77 12.24; C7 5.87 3.77 12.17; C22 3.87 2.50 11.41; C26 3.87 5.04 11.40; C144 3.84 3.78 13.70; H145 2.77 3.79 13.87; H146 4.25 2.90 14.21; H147 4.27 4.64 14.21"}, {"state": "the surface after", "formula": "C₁₁₂H₃₁", "forms_relaxed_by_dft": 2, "bonded_neighbours_Å": {"C6": "C22 1.51, C26 1.51, C7 1.59"}, "bader_charges_e": {"C6": -0.09}, "moments_muB": {"cell": 1.0, "C6": 0.65}, "gap_eV": {"r²SCAN+rVV10": 2.67, "HSE06-D3(BJ)": 3.39}, "band_edges_from_the_vacuum_eV": {"r²SCAN+rVV10": {"highest_filled": -4.39, "lowest_empty": -1.72}, "HSE06-D3(BJ)": {"highest_filled": -4.82, "lowest_empty": -1.44}}, "dipole_e_Å": 0.03, "positions_Å": "C6 4.25 3.77 12.10; C7 5.83 3.77 12.18; C22 3.85 2.50 11.39; C26 3.85 5.04 11.39"}, {"state": "CH₃ in the gas", "formula": "CH₃", "bonded_neighbours_Å": {"C1": "H4 1.08, H3 1.08, H2 1.08"}, "bader_charges_e": {"C1": -0.1}, "moments_muB": {"molecule": 1.0, "C1": 0.82}, "homo_lumo_gap_eV": {"r²SCAN+rVV10": 3.84, "HSE06-D3(BJ)": 4.4}}]}, "run_times": ["relaxations with the learned potential PET-MAD and D3(BJ), 2 runs (143 to 147 atoms): 42 to 47 s each on 8 vCPUs (AMD EPYC).", "r²SCAN+rVV10 relaxation in our DFT code, with the learned potential PET-MAD choosing the steps, 4 runs (143 to 147 atoms): 52 to 293 s each on 16 vCPUs (Intel Xeon).", "r²SCAN+rVV10 single point in our DFT code, with a search for lower electronic states, 4 runs (143 to 147 atoms): 91 to 119 s each on 16 vCPUs (Intel Xeon).", "rev-vdW-DF2 single point in our DFT code, with a search for lower electronic states, 2 runs (143 to 147 atoms): 86 to 94 s each on 16 vCPUs (Intel Xeon).", "RPBE single point in our DFT code, with a search for lower electronic states, 2 runs (143 to 147 atoms): 55 to 59 s each on 16 vCPUs (AMD EPYC).", "HSE06-D3(BJ) single point in our DFT code, with a search for lower electronic states, 2 runs (143 to 147 atoms): 274 to 854 s each on 16 vCPUs (AMD EPYC, Intel Xeon).", "ωB97M-V single point in our DFT code, with a search for lower electronic states, 2 runs (143 to 147 atoms): 942 to 1,092 s each on 16 vCPUs (AMD EPYC, Intel Xeon 6975P-C).", "r²SCAN+rVV10 relaxation of a molecule in our DFT code, with the learned potential PET-MAD choosing the steps (4 atoms): 38 s on 8 vCPUs (AMD EPYC).", "r²SCAN+rVV10 single point of a molecule in our DFT code, with a search for lower electronic states (4 atoms): 19 s on 8 vCPUs (AMD EPYC).", "rev-vdW-DF2 single point of a molecule in our DFT code, with a search for lower electronic states (4 atoms): 12 s on 8 vCPUs (AMD EPYC).", "RPBE single point of a molecule in our DFT code, with a search for lower electronic states (4 atoms): 8 s on 8 vCPUs (AMD EPYC).", "HSE06-D3(BJ) single point of a molecule in our DFT code, with a search for lower electronic states (4 atoms): 12 s on 8 vCPUs (AMD EPYC).", "ωB97M-V single point of a molecule in our DFT code, with a search for lower electronic states (4 atoms): 27 s on 8 vCPUs (AMD EPYC)."]}